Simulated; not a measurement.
{"formula": "Zr8Te2S", "space_group": "C2/m", "property": "electric field gradients and quadrupole couplings", "method": {"name": "r²SCAN", "program": "dft", "known_error": "In our tests on 74 crystals, 83 quadrupole couplings of various elements lay typically 10% from the measured ones, and within 25% four times in five, though small ones can be far off."}, "notes": ["The gradients are for atoms at rest. Vzz is the tensor's principal value of largest size. A coupling is the size of eQVzz/h, for the isotope's tabulated quadrupole moment Q (Stone, IAEA, INDC(NDS)-0833, 2021). A site's number counts its element's sites in the structure's order.", "Spin–orbit coupling is left out, which can move the gradients at and beside Te. In our tests it moved some heavy elements' by next to nothing, and Bi's in Bi₂Se₃ by over half."], "caution": "Some of these results are doubtful; see the notes after them.", "structure": {"cell": {"a": 16.53, "b": 3.8, "c": 7.812, "beta": 95.05}, "sites": [["Zr", "4i", 0.0872, 0, 0.5161], ["Zr", "4i", 0.158, 0, 0.0356], ["Zr", "4i", 0.297, 0, 0.6478], ["Zr", "4i", 0.4883, 0, 0.7771], ["Te", "4i", 0.3238, 0, 0.2488], ["S", "2a", 0, 0, 0]], "relaxed_in": "r²SCAN", "starting_structure": "a calculated one from the Alexandria database"}, "values": {"sites": {"Zr1": {"Vzz_1e21_V_per_m2": 3.16, "asymmetry": 0.4, "isotope": "91Zr", "quadrupole_coupling_size_MHz": 13.5, "highest_NQR_line_MHz": 3.92}, "Zr2": {"Vzz_1e21_V_per_m2": 3.18, "asymmetry": 0.63, "isotope": "91Zr", "quadrupole_coupling_size_MHz": 13.5, "highest_NQR_line_MHz": 3.81}, "Zr3": {"Vzz_1e21_V_per_m2": -7.95, "asymmetry": 0.55, "isotope": "91Zr", "quadrupole_coupling_size_MHz": 33.8, "highest_NQR_line_MHz": 9.64}, "Zr4": {"Vzz_1e21_V_per_m2": 5.54, "asymmetry": 0.33, "isotope": "91Zr", "quadrupole_coupling_size_MHz": 23.6, "highest_NQR_line_MHz": 6.93}, "Te": {"Vzz_1e21_V_per_m2": -9.67, "asymmetry": 0.2}, "S": {"Vzz_1e21_V_per_m2": -1.9, "asymmetry": 0.19, "Vzz_axis": "at 48° to its shortest bond (to Zr)", "isotope": "33S", "quadrupole_coupling_size_MHz": 3.19, "highest_NQR_line_MHz": 1.6}}}, "ground_state": {"method": "r²SCAN", "program": "dft", "energy_above_hull_meV_per_atom": 40, "magnetic_order": "none"}, "notes_on_the_results": {"notes": ["By Löwdin's projections, S's p orbital along the axis of Vzz holds 1.52 electrons, and the two across it 1.51 each on average. These counts move charge from anions to cations, so they compare only between sites with like neighbours, and to about 0.03 electron. In our tests an imbalance of under 0.2 electron followed the gradient poorly.", "At Zr1, Zr2, Zr3, Zr4 and Te, a coarser mesh of k-points may change the gradient by up to a quarter, or by 0.04 × 10²¹ V/m² where it is small."]}, "run_times": {"this_property": ["r²SCAN single point with electric field gradients, 2 runs (11 atoms): 12 s (400 k-points) and 29 s (864 k-points) on 16 vCPUs (AMD EPYC).", "r²SCAN single point (11 atoms, 400 k-points): 18 s on 16 vCPUs (AMD EPYC).", "Together these used 16 vCPU-minutes."]}}